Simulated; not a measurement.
{"formula": "Cd2SnO4", "space_group": "Pbam", "property": "the gap in a hybrid whose share of exact exchange follows the crystal's screening", "method": {"name": "a dielectric-dependent hybrid, starting from the crystal as relaxed in r²SCAN", "program": "dft", "run_in": "DD-r²SCANH with spin–orbit coupling", "in_general": "DD-r²SCANH is r²SCAN with a share 1/ε∞ of exact exchange at every range. Elements beyond Ni bring spin–orbit coupling, except beside some lanthanides. Zero-point motion, narrowing wide gaps by up to 1 eV, is omitted. Allowing for both, over 39 solids (Riemelmoser et al., 2026, Nat. Commun. 17, 8323) its mean error was 0.1 eV for gaps under 4.5 eV and 0.4 above. HSE06 rivals it only below 2 eV. The DFT code gives the permittivity and the levels, and our own scripts find the band edges among them.", "caveats": ["This hybrid has no fitted number, but its authors chose r²SCAN as its base by agreement with measured band gaps, and this crystal may have been among those compared."]}, "notes": ["The DFT code calculated the crystal as relaxed in r²SCAN, with no atom moved, in the dielectric-dependent hybrid DD-r²SCANH, which here is r²SCAN with 21.2% exact exchange at every range."], "structure": {"cell": {"a": 5.586, "b": 9.935, "c": 3.2}, "sites": [["Cd", "4g", 0.06, 0.3233, 0], ["Sn", "2b", 0, 0, 0.5], ["O", "4g", 0.2343, 0.0408, 0], ["O", "4h", 0.1361, 0.8082, 0.5]], "relaxed_in": "r²SCAN", "starting_structure": "a measured one from the Crystallography Open Database"}, "values": {"band_gap_by_DD-r²SCANH_in_eV": 2.81, "excess_of_the_least_direct_gap_over_the_band_gap_by_DD-r²SCANH_in_eV": 0.04, "electronic_permittivity_by_r²SCAN": 4.72}, "notes_on_the_results": {"notes": ["That share is the inverse of the electronic permittivity, which by perturbation theory in r²SCAN is 4.72, the mean of the principal values 4.68, 4.72 and 4.76.", "Band gap in DD-r²SCANH, with spin–orbit coupling: 2.81 eV, indirect, from the zone-boundary point k = (0, 0, 0.5) to Γ. The least direct gap is 2.85 eV, at Γ. Without the coupling the band gap is the same. The change that the coupling makes was found on a coarser k-mesh. Here k is in the reciprocal axes of the conventional cell."]}, "run_times": {"this_calculation": ["r²SCAN DFPT permittivity and Born charges with their ground state (14 atoms, 120 k-points, further k-points of its own for the field's response): 5.5 min on 4 vCPUs (Intel Xeon 6975P-C).", "r²SCAN-based global hybrid single point with band energies, 2 runs (14 atoms): 57 s (72 k-points, bands at 4 k-points) and 1.8 min (135 k-points, bands at 7 k-points) on 16 vCPUs (AMD EPYC).", "r²SCAN+SOC single point with band energies (14 atoms, 36 k-points, with a search for the band edges over many further k-points): 17 s on 16 vCPUs (AMD EPYC).", "r²SCAN-based global hybrid+SOC single point with band energies (14 atoms, 72 k-points, bands at 1 k-point): 4.0 min on 32 vCPUs (Intel Xeon).", "Together these used 3.3 vCPU-hours."]}}